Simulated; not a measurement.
{"fragment": "BH", "formula": "BH", "face": "Mo(111)", "about": "Part of a network of reactions for the thermal atomic layer deposition of Mo on itself. The slab was cut from the crystal at rev-vdW-DF2's lattice (a = 3.149 Å), and is 9.7 Å thick, with its lowest 50% of atoms held. In rev-vdW-DF2 its surface energy is 8% above that of the lowest face that was tried, (110). In rev-vdW-DF2's tests of this slab with Cl, CO and an adatom, a finer k-mesh than the energies' moved an energy of adsorption by up to 0.03 eV (1.5%), a wider cell (where the site was the same) by 0.010 eV (0.6%), and more held layers by 0.06 eV (3.7%), where the percentages are of those energies' mean size.", "method": "Plane-wave PAW DFT. rev-vdW-DF2 made the structures and vibrations, from starts that learned potentials proposed, and r²SCAN+rVV10, optB88-vdW and RPBE are single points on those structures. optB88-vdW is close kin to rev-vdW-DF2, so their agreement shows little, and RPBE has no dispersion, so it binds large fragments too weakly. A star marks what is adsorbed. Each fragment is alone in its cell on a clean face, where a film that grows is crowded and rough. Energies are electronic, with no zero-point energy unless they say so. The slab is Mo84, with its lowest 42 atoms held, in a cell of 1.20 nm² by 25 Å, with a dipole correction. Its k-mesh is 2×2 shifted for structures and 3×3 shifted for energies, which are extrapolated from a Gaussian smearing of 0.2 eV. Each energy had a search for lower electronic states. rev-vdW-DF2's also tested for a magnet, and the other methods have spin only where it found one. Free molecules and solids were relaxed in rev-vdW-DF2 too, in cells and meshes of their own, and each method has one cutoff for them and the slab. Atoms count as bonded within 1.22 times the sum of their covalent radii plus 0.1 Å, and hollows of different stacking aren't told apart. Wavenumbers are with the slab held still, so by the reduced mass the stretch of a bond to one of its atoms is too low, by up to about half where that atom is much the lighter.", "search": "The learned potential PET-MAD relaxed 32 starts, which were made by docking it at random sites. It then tried 16 changes to the lowest. Another learned potential relaxed 48 more starts. DFT relaxed 3 of the proposed structures.", "known_errors": ["Against 9 binding energies of H, O and small molecules on Ru, Rh and Ir, derived from measurements, the mean absolute error was 0.33 eV (29% of the mean size) in rev-vdW-DF2, 0.49 (43%) in r²SCAN+rVV10, 0.33 (29%) in optB88-vdW and 0.29 (25%) in RPBE. In rev-vdW-DF2, all of them were too strong. RPBE's error is mostly that of NH₃ and two alkanes, which it binds too weakly or not at all. In rev-vdW-DF2, 7 differences between them of over 0.2 eV (0.61 on average) were 25% off, and 100% had the right sign. So rev-vdW-DF2 missed our pass mark (0.2 eV and 25%, with differences under 50% off and 85% right in sign). Trends between faces are barely tested. No measured case had a halogen, a precursor or a large ligand, or was on Mo or a compound.", "A random 75 early fragments were searched again, about three times as hard and from another seed. In rev-vdW-DF2 that found a state over 0.1 eV lower (3% of a mean formation energy) in 6 of them, by at most 0.8 eV. The larger ones among them had had about 50 to 65 starts on PET-MAD, where later ones have 112."], "formation_energy_eV": {"reaction": "BH3(g) → BH* + H2(g)", "rev-vdW-DF2": -1.82, "r²SCAN+rVV10": -1.96, "optB88-vdW": -1.65, "RPBE": -1.54, "range": "0.42 eV, 24% of their mean size (0.31 eV without RPBE)", "signs": "agree"}, "in_rev-vdW-DF2": {"bonded": "B to 5 Mo", "bonds_to_the_slab_Å": {"B1–Mo(s)": [2.12, 2.6, 2.61, 2.63, 2.8]}, "own_bonds_Å": {"B1–H2": 1.21}, "bader_charge_e": -0.73, "bader_charges_e": {"B1": -0.15, "H2": -0.58}, "work_function_eV": {"clean": 4.27, "with_it": 4.28}, "d_band_centre_of_the_bonded_atoms_when_clean_eV": -0.15, "largest_move_of_a_slab_atom_Å": 0.16, "wavenumbers_cm-1": "131 138 373 378 535 2453", "poses_and_their_eV_above_it_on_the_structures_mesh": [["B to 4 Mo; H to 1 Mo", -0.01], ["B to 5 Mo", 0.0]], "structure_Å": "B1 0.00 0.00 0.52; H2 0.00 0.00 1.73; Mo(s) 0.03 0.00 -1.60; Mo(s) -2.48 0.49 -0.69; Mo(s) -0.82 2.43 0.02; Mo(s) 2.54 -0.48 0.02; Mo(s) -1.66 -1.93 0.03"}, "run_times": ["a search for a fragment's poses with the learned potential PET-MAD (86 atoms): 87 s on 16 vCPUs (AMD EPYC).", "relaxations with a learned potential, and not DFT (86 atoms): 8 s on one shared H100.", "rev-vdW-DF2 relaxation of a slab, 4 runs (84 to 86 atoms): 71 to 324 s each on 16 vCPUs (Intel Xeon).", "rev-vdW-DF2 single point on a slab, with a search for lower electronic states, 4 runs (84 to 86 atoms): 55 to 929 s each on 16 vCPUs (AMD EPYC, Intel Xeon).", "r²SCAN+rVV10 single point on a slab, with a search for lower electronic states, 2 runs (84 to 86 atoms): 183 to 375 s each on 16 vCPUs (AMD EPYC, Intel Xeon).", "optB88-vdW single point on a slab, with a search for lower electronic states, 2 runs (84 to 86 atoms): 81 to 258 s each on 16 vCPUs (Intel Xeon).", "RPBE single point on a slab, with a search for lower electronic states, 2 runs (84 to 86 atoms): 98 to 168 s each on 16 vCPUs (AMD EPYC, Intel Xeon).", "rev-vdW-DF2 force constants of an adsorbate by finite differences in the DFT code (86 atoms): 300 s on 16 vCPUs (AMD EPYC)."]}